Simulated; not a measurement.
{"step": "Al(C2H5)3I* → Al(C2H5)2I* + C2H5*", "face": "θ-CuAl₂(001)", "about": "Part of a network of reactions for the thermal atomic layer deposition of CuAl2 on itself. The slab was cut from the crystal at rev-vdW-DF2's lattice (a = 6.044, c = 4.870 Å), and is 7.1 Å thick, with its lowest 55% of atoms held and Al outermost. In rev-vdW-DF2 it had the lowest surface energy of 29 endings of 9 low-index faces that aren't polar, each in its smallest cell, at chemical potentials midway between those of the film's equilibria with its two neighbouring solids. In rev-vdW-DF2's tests of this slab with Cl, CO and an adatom, a finer k-mesh than the energies' moved an energy of adsorption by up to 0.07 eV (5.8%), a wider cell (where the site was the same) by 0.02 eV (1.8%), and more held layers by 0.10 eV (8.0%), where the percentages are of those energies' mean size. The film is taken to be this form of the crystal, though it may grow in another, or be amorphous.", "method": "Plane-wave PAW DFT in our DFT code. rev-vdW-DF2 made the structures and vibrations, from starts that learned potentials proposed, and r²SCAN+rVV10, optB88-vdW and RPBE are single points on those structures. optB88-vdW is close kin to rev-vdW-DF2, so their agreement shows little, and RPBE has no dispersion, so it binds large fragments too weakly. A star marks what is adsorbed. Each fragment is alone in its cell on a clean face, where a film that grows is crowded and rough. Energies are electronic, with no zero-point energy unless they say so. The slab is Al64Cu24, with its lowest 48 atoms held, in a cell of 1.46 nm² by 27.5 Å, with a dipole correction. Its k-mesh is 3×3 for structures and 3×3 for energies, which are extrapolated from a Gaussian smearing of 0.2 eV. Each energy had a search for lower electronic states. rev-vdW-DF2's also tested for a magnet, and the other methods have spin only where it found one. Wavenumbers are with the slab held still, so by the reduced mass the stretch of a bond to one of its atoms is too low, by up to about half where that atom is much the lighter. Reactants and products are each at their lowest found, and apart, from runs that aren't among those timed here. Atoms count as bonded within 1.22 times the sum of their covalent radii plus 0.1 Å, and hollows of different stacking aren't told apart.", "search": "The learned potential PET-MAD began 18 scans and 40 guesses with the bonds half made, and refined the lowest, which it also tried at 24 other places. Another learned potential climbed from 32 copies of the lowest tops. DFT tried 4 of the lowest paths, and a lower one may exist. Moves between sites and conformers are taken to be faster than the step. One calculator jumped between all these structures, which is the likely cause of any warning on its trajectory's energy.", "known_errors": ["Against 15 barriers of small molecules on Ru, Rh, Ir and NiAl, derived from measurements (three are those of functionals that match molecular beams, one of them RPBE), the mean absolute error was 0.41 eV (46% of the mean size) in rev-vdW-DF2, 0.50 (55%) in r²SCAN+rVV10, 0.35 (39%) in optB88-vdW and 0.16 (18%) in RPBE. On average rev-vdW-DF2 put the 7 from the gas 0.56 eV (77%) too low, the 5 splittings on the surface 0.29 eV (31%) too low and the 3 recombinations 0.28 eV (22%) too high. In rev-vdW-DF2, 29 differences between them of over 0.2 eV (0.87 on average) were 58% off, and 86% had the right sign. So rev-vdW-DF2 missed our pass mark (0.2 eV and 25%, with differences under 50% off and 85% right in sign). RPBE met it. Trends between faces are barely tested. No measured case had a halogen, a precursor or a large ligand, or was on Mo or a silicide.", "In all 26 whole reactions that were checked against tabulated enthalpies (of metal halides, carbonyls and RuO₄), all four methods put the way from the gaseous precursor to the film too far uphill, by a mean 1.6 to 1.9 eV a molecule (47% to 57% of the mean size). Their spread doesn't show this error, and how it's shared among the steps is unknown.", "A random 162 steps were searched again on PET-MAD alone, about three times as hard and from another seed. In rev-vdW-DF2 its top was over 0.1 eV lower (about 14% of a typical barrier) in 24, and that much higher in 11. Only 10 of the lower ones were converged saddles that lead to the products, and those were at most 0.5 eV lower.", "As a test of the program alone, VASP made r²SCAN+rVV10 single points on the same structures for 1099 steps of smaller fragments without spin. Its barriers differed from our DFT code's by a mean 0.004 eV (0.6% of their mean size), and by at most 0.03."], "outcome": "The top is a saddle that was converged on DFT's forces, with a negative curvature along its mode. DFT relaxations from its two sides gave the structures before and after it. Those could stop at 0.05 eV/Å, so either may be a shelf and no true minimum. The saddle's mode hardly changes the reacting Al–C distance, so it's mainly another motion, such as a turn, a slide or an approach to the slab.", "top_above_the_reactants_eV": {"rev-vdW-DF2": 0.38, "r²SCAN+rVV10": 0.47, "optB88-vdW": 0.39, "RPBE": 0.4, "range": "0.09 eV, 22% of their mean size (0.09 eV without RPBE)"}, "reaction_energy_eV": {"rev-vdW-DF2": -0.49, "r²SCAN+rVV10": -0.51, "optB88-vdW": -0.46, "RPBE": -0.49, "range": "0.05 eV, 10% of their mean size (0.05 eV without RPBE)", "signs": "agree"}, "rates": {"about": "By transition-state theory, at kT/h over the highest in free energy of the top and the two sides, with no tunnelling, diffusion or count of equivalent paths. Where two fragments meet, a constant is per site, and is to be multiplied by both coverages. The adsorbate's atoms vibrate harmonically on a rigid slab, with imaginary modes and those under 50 cm⁻¹ raised to that, which understates the entropy of what is loosely bound.", "°C": [200, 300, 400], "forward": {"rev-vdW-DF2_zero_point_change_to_the_top_eV": 0.0, "rev-vdW-DF2_prefactor_over_the_top_at_300_°C_per_s": "1.7e+12", "log10_rate_constant_per_s": {"rev-vdW-DF2": [8.1, 8.8, 9.3], "r²SCAN+rVV10": [7.2, 8.1, 8.7], "optB88-vdW": [8.1, 8.8, 9.3], "RPBE": [8.0, 8.7, 9.2], "range": [0.9, 0.7, 0.6], "range_without_RPBE": [0.9, 0.7, 0.6]}}, "backward": {"rev-vdW-DF2_zero_point_change_to_the_top_eV": 0.0, "rev-vdW-DF2_prefactor_over_the_top_at_300_°C_per_s": "1.0e+12", "log10_rate_constant_per_s": {"rev-vdW-DF2": [2.7, 4.3, 5.5], "r²SCAN+rVV10": [1.6, 3.4, 4.7], "optB88-vdW": [3.0, 4.6, 5.7], "RPBE": [2.5, 4.2, 5.3], "range": [1.4, 1.2, 1.0], "range_without_RPBE": [1.4, 1.2, 1.0]}}}, "in_rev-vdW-DF2": {"apart": {"Al(C2H5)3I*": "C to 1 Al; I to 1 Al", "Al(C2H5)2I*": "Al to 2 Al; I to 1 Al", "C2H5*": "C to 1 Al"}, "along_the_path": {"before": {"eV_against_the_top_on_the_structures_mesh": -0.42, "parting_Al1–C2_Å": 2.26, "bonded": "C to 1 Al; I to 1 Al"}, "top": {"eV_against_the_top_on_the_structures_mesh": 0.0, "parting_Al1–C2_Å": 3.27, "bonded": "C to 1 Al; I to 1 Al"}, "after": {"eV_against_the_top_on_the_structures_mesh": -0.72, "parting_Al1–C2_Å": 4.69, "bonded": "Al to 1 Al; C to 1 Al; I to 1 Al"}}, "at_the_top": {"bonds_to_the_slab_Å": {"C2–Al(s)": [2.02], "I23–Al(s)": [3.04]}, "own_bonds_Å": {"C2–C5": 1.53, "Al1–C9": 1.97, "C9–C12": 1.53, "Al1–C16": 1.98, "C16–C19": 1.54, "Al1–I23": 2.62}, "bader_charge_e": -0.87, "bader_charges_e": {"Al1": 2.07, "C2": -0.6, "C5": 0.02, "C9": -0.67, "C12": 0.04, "C16": -0.68, "C19": 0.02, "I23": -0.73}, "work_function_eV": {"clean": 4.06, "with_it": 3.92}, "largest_move_of_a_slab_atom_Å": 0.44, "wavenumbers_cm-1": "44i 21 29 40 45 53 66 68 85 92 102 122 123 138 196 213 217 229 240 249 291 452 530 581 596 616 639 859 894 899 906 925 937 960 988 1001 1098 1156 1175 1189 1201 1214 1346 1350 1360 1367 1381 1394 1423 1438 1441 1449 1451 1455 2721 2889 2896 2903 2911 2933 2935 2941 2942 2954 2967 2969 2984 2985 3002", "structure_Å": "Al1 0.00 0.00 3.58; C2 -1.94 -2.33 2.37; H3 -1.59 -1.28 2.46; H4 -1.17 -2.97 2.85; C5 -3.29 -2.49 3.08; H6 -4.05 -1.82 2.64; H7 -3.23 -2.26 4.16; H8 -3.66 -3.52 2.98; C9 -1.03 -0.44 5.20; H10 -2.10 -0.30 4.97; H11 -0.78 0.37 5.91; C12 -0.80 -1.81 5.87; H13 -1.43 -1.93 6.77; H14 -1.04 -2.64 5.18; H15 0.25 -1.94 6.17; C16 0.44 1.89 3.20; H17 0.62 2.09 2.13; H18 -0.46 2.48 3.47; C19 1.65 2.34 4.03; H20 1.51 2.16 5.11; H21 1.85 3.41 3.90; H22 2.57 1.80 3.74; I23 1.89 -1.74 3.03; Al(s) -1.95 -2.68 0.38; Al(s) 0.98 -1.62 0.13"}}, "run_times": ["a search for a fragment's poses with the learned potential PET-MAD (111 atoms): 938 s on 16 vCPUs (AMD EPYC).", "a search for a step's saddles with the learned potential PET-MAD (111 atoms): 1,375 s on 16 vCPUs (AMD EPYC).", "rev-vdW-DF2 search for a saddle and its ends in our DFT code, with the learned potential PET-MAD choosing the steps, 2 runs (111 atoms): 1,279 to 1,715 s each on 16 vCPUs (AMD EPYC).", "rev-vdW-DF2 relaxation of a slab in our DFT code (88 atoms): 45 s on 16 vCPUs (AMD EPYC).", "rev-vdW-DF2 single point on a slab in our DFT code, with a search for lower electronic states, 3 runs (88 to 111 atoms): 40 to 1,210 s each on 16 vCPUs (AMD EPYC, Intel Xeon).", "r²SCAN+rVV10 single point on a slab in our DFT code, with a search for lower electronic states, 2 runs (88 to 111 atoms): 124 to 791 s each on 16 vCPUs (AMD EPYC, Intel Xeon).", "optB88-vdW single point on a slab in our DFT code, with a search for lower electronic states, 2 runs (88 to 111 atoms): 56 to 89 s each on 16 vCPUs (AMD EPYC, Intel Xeon).", "RPBE single point on a slab in our DFT code, with a search for lower electronic states, 2 runs (88 to 111 atoms): 32 to 78 s each on 16 vCPUs (AMD EPYC).", "searches for saddles and their ends with a learned potential, and not DFT (111 atoms): 25 s on one shared H100.", "rev-vdW-DF2 force constants of an adsorbate by finite differences in our DFT code, 4 runs (111 atoms): 964 to 3,071 s each on 16 vCPUs (AMD EPYC, Intel Xeon)."]}